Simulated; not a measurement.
{"formula": "Li2CaPuO6", "space_group": "R-3", "property": "relaxed structure and formation energy", "method": {"name": "r²SCAN", "program": "dft", "known_error": "On compounds of Pa to Cm in our tests, with or without rVV10, it missed over 50 measured formation enthalpies by 0.07 to 0.08 eV per atom and 147 volumes by 2.2% on average."}, "notes": ["A learned potential took the relaxation's first steps, and DFT finished it. No distortion of lower symmetry was looked for, except any that an order of spins or orbitals brings, so the crystal may be unstable against one.", "The values with spin–orbit coupling rest on a further run, with no atom moved. All the others leave it out. With Pa to Cm we haven't tested the coupling's effect on the formation energy against measurement, and it can differ much between functionals and between programs.", "The hull is built from a list of measured and predicted phases of these elements, in the same method. Most of those were relaxed by a learned potential and then loosely by DFT, which in a few left the potential's cell as it was.", "In our tests the cohesive energies of Th to Cm missed by up to 1 eV per atom.", "The density takes Pu's mass number as 244.", "The formation energy is relative to bcc Li, fcc Ca, distorted δ-Pu (not its usual form, antiferromagnetic in r²SCAN, unlike the real metal) and O₂ molecules.", "Our list of phases has no other structure of this formula, so none was compared.", "Plutonium has no stable isotope, so this crystal is radioactive.", "Its two gaps alone don't show whether spin–orbit coupling has inverted the bands.", "Where empty 5f levels set the gap, that in r²SCAN can be far narrower than a hybrid functional's, and we haven't tested it against measurement.", "With spin–orbit coupling a gap in r²SCAN is usually too narrow, unless the bands are inverted, so it needn't be nearer the real one than the gap without."], "caution": "Some of these results are doubtful; see the notes after them.", "values": {"formation_energy_eV_per_atom": -2.348, "energy_above_hull_meV_per_atom": 134, "cohesive_energy_eV_per_atom": 4.9, "band_gap_eV": 0.61, "gap_is_direct": false, "least_direct_gap_eV": 0.62, "density_g_per_cm3": 5.17, "volume_Å3_per_atom": 12.66, "magnetic_order": "none", "kind_of_order_is_decided_in_this_method": false, "list_of_orders": [{"order": "parallel spins (1.1 μB on Pu)", "energy_meV_per_magnetic_atom": 0}, {"order": "no moments", "energy_meV_per_magnetic_atom": 2.8}, {"order": "parallel spins (1.1 μB on only half of the Pu)", "energy_meV_per_magnetic_atom": 3.4}, {"order": "spins opposed in 2/3 of the Pu–Pu pairs at 5.23 Å (1.1 μB on Pu)", "energy_meV_per_magnetic_atom": 53}], "formation_energy_with_spin_orbit_eV_per_atom": -2.43, "band_gap_with_spin_orbit_eV": 0.39, "least_direct_gap_with_spin_orbit_eV": 0.41, "dimensions_of_bonding": 3, "is_polar": false, "nearest_neighbours_Å": {"Pu–O": 1.96, "Li–O": 2.0, "Ca–O": 2.35}, "neighbours": {"Li": "6 O (3 at 2.00 and 3 at 2.29 Å) [LiO₆ octahedron, uneven bonds, angles 78 to 110°]", "Ca": "6 O at 2.35 Å [CaO₆ octahedron, angles 80 to 100°]", "Pu": "6 O at 1.96 Å [PuO₆ octahedron, angles 87 to 93°]", "O": "1 Pu at 1.96 Å, 2 Li at 2.00 and 2.29 Å and 1 Ca at 2.35 Å"}, "shortest_distances_of_other_pairs_Å": {"Li–Ca": 3.04, "Li–Pu": 3.07, "Li–Li": 3.15}, "lowest_mixture_of_other_formulas": [{"formula": "Li5PuO6", "space_group": "C2/m", "share_of_atoms": 0.48, "formation_energy_eV_per_atom": -2.358, "structure_is_from": "Alexandria"}, {"formula": "Ca2PuO5", "space_group": "P2_1/c", "share_of_atoms": 0.32, "formation_energy_eV_per_atom": -3.094, "structure_is_by_analogy": true}, {"formula": "Ca2Pu2O7", "space_group": "P-1", "share_of_atoms": 0.11, "formation_energy_eV_per_atom": -3.253, "structure_is_by_analogy": true}, {"formula": "O2", "space_group": "C2/m", "share_of_atoms": 0.09, "formation_energy_eV_per_atom": -0.028, "structure_is_from": "the Materials Project"}], "energy_above_that_mixture_meV_per_atom": 134}, "structure": {"cell": {"a": 5.263, "c": 15.829}, "sites": [["Li", "6c", 0, 0, 0.1923], ["Ca", "3a", 0, 0, 0], ["Pu", "3b", 0, 0, 0.5], ["O", "18f", 0.0135, 0.3644, 0.2341]], "relaxed_in": "r²SCAN", "before_relaxation": {"source": "a calculated one from the Alexandria database", "space_group": "R-3", "cell": {"a": 5.329, "c": 16.024}, "sites": [["Li", "6c", 0, 0, 0.193], ["Ca", "3a", 0, 0, 0], ["Pu", "3b", 0, 0, 0.5], ["O", "18f", 0.0127, 0.3672, 0.2341]]}}, "notes_on_the_results": {"notes": ["With a gap as narrow as this crystal's, r²SCAN can put the wrong valley lowest, as it does in Ge.", "Through its 6 O, Li shares a face with 1 Ca, edges with 3 Li and 3 Pu, and corners with 3 Ca. Through its 6 O, Ca shares faces with 2 Li, and corners with 6 Li and 6 Pu. Through its 6 O, Pu shares edges with 6 Li, and corners with 6 Ca.", "The magnetic order is undecided, since the lowest states are too close to rank with confidence. One of them has a net moment of 1.0 μB per formula unit, and the values are for another.", "No order of the spins is lower than this one, of those found from eight collinear starts. The list's distances and energies, per Pu, are from rougher runs with fewer k-points, on the structure relaxed from parallel spins. With the two compared states relaxed and with the full k-points, this state lies 7.8 meV per Pu below parallel spins. One start in a larger cell lost its opposed spins and ended 11.6 meV per Pu below this state, in a structure of lower symmetry. That is no order of the spins, and isn't counted. The list leaves out further states, from +19.0 up. In the list, the states at 0, +3.4 and +53 are metals.", "The band gap is indirect, from the zone-boundary point k = (0, 0.5, 1) to the zone-boundary point k = (0, 0, 1.5). The least direct gap lies at the zone-boundary point k = (0, 0.5, 1). Here k is in the reciprocal axes of the conventional cell."]}, "run_times": {"relaxation_and_ground_state": ["The learned potential PET-OMat, first guess at the structure, which DFT may not use (10 atoms): 8 s on 4 vCPUs (AMD EPYC).", "r²SCAN single point, 7 runs (10 atoms): from 8 s (100 k-points) to 34 s (245 k-points, spin-polarised, light settings) on 4 vCPUs (Intel Xeon), summing to 2.1 min.", "r²SCAN single point, 15 runs: from 9 s (10 atoms, 81 k-points, spin-polarised) to 14 min (40 atoms, 256 k-points, spin-polarised) on 16 vCPUs, summing to 33 min.", "r²SCAN relaxation, 4 runs: from 31 s (10 atoms, 7×7×7 k-mesh, 7 steps) to 43 min (40 atoms, 84 k-points, spin-polarised, 9 steps) on 16 vCPUs (Intel Xeon), summing to 54 min.", "r²SCAN relaxation (40 atoms, 84 k-points, spin-polarised, 8 steps): 43 min on 32 vCPUs (Intel Xeon).", "r²SCAN relaxation, with its SCF unconverged (40 atoms, 84 k-points, spin-polarised): 14 min on 16 vCPUs (Intel Xeon).", "r²SCAN single point with band energies (10 atoms, 200 k-points, bands at 138 k-points): 7 s on 16 vCPUs (Intel Xeon).", "r²SCAN single point with band energies (10 atoms, 200 k-points, bands at 26 k-points): 14 s on 4 vCPUs (Intel Xeon).", "r²SCAN+SOC single point with band energies, 2 runs (10 atoms, 100 k-points): 11 s (bands at 9 k-points) and 86 s (with a search for the band edges over many further k-points) on 16 vCPUs (Intel Xeon).", "Together these used 50 vCPU-hours."]}}